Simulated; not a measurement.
{"formula": "SmPtF7", "space_group": "P2_1/c", "property": "orbital make-up of the electronic states", "method": {"name": "r²SCAN, with Löwdin's projections of the states", "program": "our DFT code", "known_error": "In our tests on 61 crystals, our DFT code and VASP agreed within 0.05 eV on a centre and 1 point on a share nine times in ten, but another choice of orbitals often changes a share by 10 to 60% of itself, and typically moves a centre by 0.1 eV, or by 0.3 for an early metal's d and 0.7 for a metal's p."}, "notes": ["Our DFT code projects the states on free atoms' orbitals, made orthogonal by Löwdin's method, and our own script averages over energy, so counts and shares are approximate.", "A shell's centre is the mean energy of the middle 80% of its filled states, over all its element's atoms, and its marks are the means around their 10% and 90% points. Its count includes its share of the bonds, so a formally empty shell has one too.", "What a shell has below the lowest energy that is counted, as in the 2s bands of N, O and F, is left out, so its count can be short.", "Energies are from the valence-band top, and states are counted down to −12 eV. A shell may have gaps between its marks, so its centre is a mean and needn't be a level. Weight in a distant band can pull a mark far out, and the centre too.", "The shares of the highest filled and the lowest empty state are means over any states that are degenerate with them. Those within 0.3 eV can differ, since a flatter band nearby can outweigh that state.", "The rest of the states lies in shells that aren't named, such as most elements' outer s, or in no orbital, as between the atoms. Most metals' empty p shells aren't projected on, so their neighbours' counts and shares take in part of that weight.", "The d shell of Sm is wide enough to take in part of the neighbours' states, so its weight in the filled states can be too high.", "These states are calculated without spin–orbit coupling, which would split Pt 5d.", "The remaining notes are on the crystal's structure and ground state.", "Sm is calculated as trivalent, with its 4f electrons held in the core, so their moment and levels are left out. Its PAW file is pslibrary's, regenerated with an added f projector that was set by agreement with VASP.", "Sm's empty 4f level may really lie below the conduction band, and narrow the gap.", "The gap in r²SCAN is usually too narrow, unless a real 4f level lies inside it.", "With spin–orbit coupling a gap in r²SCAN is usually too narrow, so it needn't be nearer the real one than the gap without.", "The ground state's values with spin–orbit coupling are our DFT code's without it, plus the changes that VASP finds in r²SCAN, since our DFT code can't add it with our PAW files that hold 4f electrons in the core."], "caution": "The crystal's structure or ground state is in some doubt; see the notes after the results.", "structure": {"cell": {"a": 8.976, "b": 5.51, "c": 12.068, "beta": 118.13}, "sites": [["Sm", "4e", 0.1878, 0.2389, 0.2639], ["Pt", "4e", 0.2724, 0.7434, 0.0421], ["F", "4e", 0.0279, 0.744, 0.9502], ["F", "4e", 0.0364, 0.602, 0.7306], ["F", "4e", 0.2582, 0.5586, 0.1734], ["F", "4e", 0.2737, 0.037, 0.1308], ["F", "4e", 0.2782, 0.0565, 0.4597], ["F", "4e", 0.2916, 0.5668, 0.4141], ["F", "4e", 0.4834, 0.2316, 0.362]], "relaxed_in": "r²SCAN", "starting_structure": "a calculated one from the Materials Project"}, "values": {"filled_shells": {"Sm 5d": {"electrons_per_atom": 0.9, "centre_eV": -3.88, "lower_mark_eV": -6.2, "upper_mark_eV": -1.9}, "Pt 5d": {"electrons_per_atom": 7.3, "centre_eV": -3.18, "lower_mark_eV": -6.6, "upper_mark_eV": -0.1}, "F 2p": {"electrons_per_atom": 5.5, "centre_eV": -3.29, "lower_mark_eV": -5.8, "upper_mark_eV": -1.5}}, "shares_within_0.3_eV_of_the_valence_band_top_percent": {"Pt 5d": 52, "F 2p": 46, "Sm 5d": 1, "the rest": 1}, "shares_within_0.3_eV_of_the_conduction_band_bottom_percent": {"Pt 5d": 55, "F 2p": 35, "Sm 5d": 3, "the rest": 7}, "shares_of_the_highest_filled_state_percent": {"F 2p": 50, "Pt 5d": 49, "the rest": 1}, "shares_of_the_lowest_empty_state_percent": {"Pt 5d": 56, "F 2p": 32, "Sm 5d": 4, "the rest": 8}}, "ground_state": {"method": "r²SCAN", "program": "our DFT code", "energy_above_hull_meV_per_atom": 0, "magnetic_order_without_4f_moments": "none"}, "notes_on_the_results": {"notes": ["The remaining notes are on the crystal's structure and ground state.", "The ground state's band edges weren't searched for again with spin–orbit coupling, so its gap with that may be too wide."]}, "run_times": {"this_property": ["Our DFT code, r²SCAN single point with density of states (36 atoms, 45 k-points, 420-point k-mesh for the density of states): 1.7 min on 16 vCPUs (AMD EPYC)."]}}